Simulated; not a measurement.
{"series": "Core levels after adsorption of H2S on bare Al₂O₃", "what_changes": "its form and face", "about": "These values are gathered from the members' own records, and the series may have further members that aren't given here. A pair of members is compared in the methods that have both. The methods disagree on it if two put it in opposite orders, each by more than any stated margin, and it's otherwise too close to tell if one is within that margin. Signs are counted likewise. A percentage is null where the mean size is within the margin. Agreement between methods doesn't show that they're right.", "quantities": [{"quantity": "S 2p3/2 binding energy from the clean face's vacuum level, in eV", "methods_and_checks": ["Plane-wave PAW DFT in VASP 6.6.1, as the difference of total energies with and without a core hole, corrected on a surface for the hole's periodic images. Each functional takes the same structure, which r²SCAN+rVV10 in our DFT code relaxed, mostly from a learned potential's proposal. Each element's binding energies are tied to one measured line, so the functionals' agreement on their size shows little, and it's their changes between members that test them. The runs have a frozen core, and on our test molecules r²SCAN's 2p shifts of Al, Si, P and S were on average 6 to 7% larger than all-electron PySCF's, by up to 0.6 eV, and some metals' were off by as large a share or more. A small shift whose initial- and final-state parts nearly cancel can be off by a larger one. A member with unlike atoms of an element gives the sort that its note names. Unless the quantity names an element, that atom can be of another element from one member to the next, as the one that binds comes first. Outside metals each face has its own zero, its vacuum level, so a change of binding energy between faces includes that of their potentials, and spectra wouldn't show it as it stands. Members can differ in their site and coverage, and their own records have the known errors."], "members": [{"member": "bare α-Al₂O₃(0001)", "note": "2p3/2 of S in H2S, bonded to 2 H, and to Al of the surface; its sort is unchecked against measurements", "r²SCAN": 170.0, "HSE06": 170.06, "PBEsol": 169.91}, {"member": "bare amorphous Al₂O₃", "note": "2p3/2 of S in H2S, bonded to 2 H, and to Al of the surface; its sort is unchecked against measurements", "r²SCAN": 170.59, "HSE06": 170.66, "PBEsol": 170.45}], "agreement": {"margin": 0.1, "all methods": {"on_each_member's_sign": {"agree": 2, "disagree": 0}, "on_each_pair's_order": {"agree": 1, "disagree": 0}}, "HSE06 against r²SCAN": {"on_each_member's_sign": {"agree": 2, "disagree": 0}, "on_each_pair's_order": {"agree": 1, "disagree": 0}, "mean_difference": 0.065, "mean_absolute_difference_as_percent_of_the_mean_size": 0.0, "mean_absolute_difference_in_changes_between_members_as_percent_of_their_mean_size": 1.7}, "PBEsol against r²SCAN": {"on_each_member's_sign": {"agree": 2, "disagree": 0}, "on_each_pair's_order": {"agree": 1, "disagree": 0}, "mean_difference": -0.115, "mean_absolute_difference_as_percent_of_the_mean_size": 0.1, "mean_absolute_difference_in_changes_between_members_as_percent_of_their_mean_size": 8.5}}}, {"quantity": "shift from free H2S's S bonded to 2 H, in eV", "methods_and_checks": ["Plane-wave PAW DFT in VASP 6.6.1, as the difference of total energies with and without a core hole, corrected on a surface for the hole's periodic images. Each functional takes the same structure, which r²SCAN+rVV10 in our DFT code relaxed, mostly from a learned potential's proposal. Each element's binding energies are tied to one measured line, so the functionals' agreement on their size shows little, and it's their changes between members that test them. The runs have a frozen core, and on our test molecules r²SCAN's 2p shifts of Al, Si, P and S were on average 6 to 7% larger than all-electron PySCF's, by up to 0.6 eV, and some metals' were off by as large a share or more. A small shift whose initial- and final-state parts nearly cancel can be off by a larger one. A member with unlike atoms of an element gives the sort that its note names. Unless the quantity names an element, that atom can be of another element from one member to the next, as the one that binds comes first. Outside metals each face has its own zero, its vacuum level, so a change of binding energy between faces includes that of their potentials, and spectra wouldn't show it as it stands. Members can differ in their site and coverage, and their own records have the known errors."], "members": [{"member": "bare α-Al₂O₃(0001)", "note": "2p3/2 of S in H2S, bonded to 2 H, and to Al of the surface; counted from free H2S's S bonded to 2 H; its sort is unchecked against measurements", "r²SCAN": -0.2, "HSE06": -0.14, "PBEsol": -0.29}, {"member": "bare amorphous Al₂O₃", "note": "2p3/2 of S in H2S, bonded to 2 H, and to Al of the surface; counted from free H2S's S bonded to 2 H; its sort is unchecked against measurements", "r²SCAN": 0.39, "HSE06": 0.46, "PBEsol": 0.25}], "agreement": {"margin": 0.1, "all methods": {"on_each_member's_sign": {"agree": 2, "disagree": 0}, "on_each_pair's_order": {"agree": 1, "disagree": 0}}, "HSE06 against r²SCAN": {"on_each_member's_sign": {"agree": 2, "disagree": 0}, "on_each_pair's_order": {"agree": 1, "disagree": 0}, "mean_difference": 0.065, "mean_absolute_difference_as_percent_of_the_mean_size": 22.0, "mean_absolute_difference_in_changes_between_members_as_percent_of_their_mean_size": 1.7}, "PBEsol against r²SCAN": {"on_each_member's_sign": {"agree": 2, "disagree": 0}, "on_each_pair's_order": {"agree": 1, "disagree": 0}, "mean_difference": -0.115, "mean_absolute_difference_as_percent_of_the_mean_size": 39.0, "mean_absolute_difference_in_changes_between_members_as_percent_of_their_mean_size": 8.5}}}, {"quantity": "shift from the substrate's own line, of a surface atom that the species has changed, in eV", "methods_and_checks": ["Plane-wave PAW DFT in VASP 6.6.1, as the difference of total energies with and without a core hole, corrected on a surface for the hole's periodic images. Each functional takes the same structure, which r²SCAN+rVV10 in our DFT code relaxed, mostly from a learned potential's proposal. Each element's binding energies are tied to one measured line, so the functionals' agreement on their size shows little, and it's their changes between members that test them. The runs have a frozen core, and on our test molecules r²SCAN's 2p shifts of Al, Si, P and S were on average 6 to 7% larger than all-electron PySCF's, by up to 0.6 eV, and some metals' were off by as large a share or more. A small shift whose initial- and final-state parts nearly cancel can be off by a larger one. A member with unlike atoms of an element gives the sort that its note names. Unless the quantity names an element, that atom can be of another element from one member to the next, as the one that binds comes first. Outside metals each face has its own zero, its vacuum level, so a change of binding energy between faces includes that of their potentials, and spectra wouldn't show it as it stands. Members can differ in their site and coverage, and their own records have the known errors."], "members": [{"member": "bare α-Al₂O₃(0001)", "note": "2p3/2 of surface Al bonded to 3 O, and to S of the species; its sort is unchecked against measurements", "r²SCAN": -0.1, "HSE06": -0.03, "PBEsol": 0.0}, {"member": "bare amorphous Al₂O₃", "note": "2p3/2 of surface Al bonded to 3 O, and to S of the species; its sort is unchecked against measurements", "r²SCAN": -0.56, "HSE06": -0.53, "PBEsol": -0.48}], "agreement": {"margin": 0.1, "all methods": {"on_each_member's_sign": {"agree": 1, "disagree": 0, "too_close_to_tell": 1}, "on_each_pair's_order": {"agree": 1, "disagree": 0}}, "HSE06 against r²SCAN": {"on_each_member's_sign": {"agree": 1, "disagree": 0, "too_close_to_tell": 1}, "on_each_pair's_order": {"agree": 1, "disagree": 0}, "mean_difference": 0.05, "mean_absolute_difference_as_percent_of_the_mean_size": 15.2, "mean_absolute_difference_in_changes_between_members_as_percent_of_their_mean_size": 8.7}, "PBEsol against r²SCAN": {"on_each_member's_sign": {"agree": 1, "disagree": 0, "too_close_to_tell": 1}, "on_each_pair's_order": {"agree": 1, "disagree": 0}, "mean_difference": 0.09, "mean_absolute_difference_as_percent_of_the_mean_size": 27.3, "mean_absolute_difference_in_changes_between_members_as_percent_of_their_mean_size": 4.3}}}]}